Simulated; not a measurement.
{"series": "A molecule breaks one of a surface atom's bonds (the proton's relay: none; the surface: amorphous SiO₂ with 4.1 OH per nm²; the site: 3; the bond: to *O (a back bond); the atom's end groups: F₂; the atom's bonds to the solid: 2; the earlier steps: 1 × HF)", "what_changes": "the etchant", "about": "These values are gathered from the members' own records, and the series may have further members that aren't given here. A pair of members is compared in the methods that have both. The methods disagree on it if two put it in opposite orders, each by more than any stated margin, and it's otherwise too close to tell if one is within that margin. Signs are counted likewise. A percentage is null where the mean size is within the margin. Agreement between methods doesn't show that they're right.", "quantities": [{"quantity": "the barrier from the lowest earlier minimum on the surface to the saddle, in eV", "methods_and_checks": ["Plane-wave PAW DFT on slabs in the DFT code, with no zero-point terms. A learned potential proposed the structures, r²SCAN+rVV10 converged them, and any other method is a single point on those. Where 17 saddles from the same search were set against experiments, mostly for small molecules on silicon and metals, r²SCAN+rVV10's energy from the gas was off by 0.38 eV on average (70% of their mean size), and too low in 16. Against seven measured activation energies of eliminations from silanes, halodisilanes and germanes in the gas, r²SCAN+rVV10 with zero-point terms was off by 0.18 eV on average (8%), and missed our mark on the changes between like reactions (0.28 eV off, or about 100% of their mean size). On those molecules ωB97M-V (7%) and CCSD(T) (5%) met our marks. The highest step of one atom's removal didn't predict the measured activation energies of eight whole etches of Si and SiO₂, and missed our mark. Three of those, all by halogens or their atoms, had a stage for which no path to a stable product was found, and the other five were off by 0.8 eV on average (about 80%). RPBE has no dispersion term, so can put a state that dispersion binds, as it does a large adsorbed molecule, far too high. The methods' agreement is therefore also counted without it. A value “on a cluster” is a hybrid's on the slab, corrected to the named method on a cluster that is cut from it, and so isn't independent of that hybrid's."], "members": [{"member": "HCl", "note": "Its own record lists a doubt.", "r²SCAN+rVV10": 1.36, "CCSD(T) on a cluster": 1.56, "HSE06-D3(BJ)": 1.41, "rev-vdW-DF2": 1.34, "RPBE": 1.53, "ωB97M-V": 1.39}, {"member": "HF", "note": "Its own record lists a doubt.", "r²SCAN+rVV10": 1.46, "CCSD(T) on a cluster": 1.63, "HSE06-D3(BJ)": 1.55, "rev-vdW-DF2": 1.45, "RPBE": 1.47, "ωB97M-V": 1.51}, {"member": "H₂O", "note": "Its own record lists a doubt.", "r²SCAN+rVV10": 1.59, "CCSD(T) on a cluster": 1.76, "HSE06-D3(BJ)": 1.66, "rev-vdW-DF2": 1.55, "RPBE": 1.71, "ωB97M-V": 1.65}], "agreement": {"margin": 0.03, "all methods but CCSD(T) on a cluster and RPBE": {"on_each_member's_sign": {"agree": 3, "disagree": 0}, "on_each_pair's_order": {"agree": 3, "disagree": 0}}, "all methods": {"on_each_member's_sign": {"agree": 3, "disagree": 0}, "on_each_pair's_order": {"agree": 2, "disagree": 1}}, "HSE06-D3(BJ) against r²SCAN+rVV10": {"on_each_member's_sign": {"agree": 3, "disagree": 0}, "on_each_pair's_order": {"agree": 3, "disagree": 0}, "mean_difference": 0.07, "mean_absolute_difference_as_percent_of_the_mean_size": 4.8, "mean_absolute_difference_in_changes_between_members_as_percent_of_their_mean_size": 17.4}, "rev-vdW-DF2 against r²SCAN+rVV10": {"on_each_member's_sign": {"agree": 3, "disagree": 0}, "on_each_pair's_order": {"agree": 3, "disagree": 0}, "mean_difference": -0.0233, "mean_absolute_difference_as_percent_of_the_mean_size": 1.6, "mean_absolute_difference_in_changes_between_members_as_percent_of_their_mean_size": 13.0}, "ωB97M-V against r²SCAN+rVV10": {"on_each_member's_sign": {"agree": 3, "disagree": 0}, "on_each_pair's_order": {"agree": 3, "disagree": 0}, "mean_difference": 0.0467, "mean_absolute_difference_as_percent_of_the_mean_size": 3.2, "mean_absolute_difference_in_changes_between_members_as_percent_of_their_mean_size": 13.0}, "CCSD(T) on a cluster against r²SCAN+rVV10": {"on_each_member's_sign": {"agree": 3, "disagree": 0}, "on_each_pair's_order": {"agree": 3, "disagree": 0}, "mean_difference": 0.18, "mean_absolute_difference_as_percent_of_the_mean_size": 12.2, "mean_absolute_difference_in_changes_between_members_as_percent_of_their_mean_size": 13.0}, "RPBE against r²SCAN+rVV10": {"on_each_member's_sign": {"agree": 3, "disagree": 0}, "on_each_pair's_order": {"agree": 2, "disagree": 1}, "mean_difference": 0.1, "mean_absolute_difference_as_percent_of_the_mean_size": 6.8, "mean_absolute_difference_in_changes_between_members_as_percent_of_their_mean_size": 69.6}}}, {"quantity": "the largest rise on the whole way from the reactants to the products, any desorption included, in eV", "methods_and_checks": ["Plane-wave PAW DFT on slabs in the DFT code, with no zero-point terms. A learned potential proposed the structures, r²SCAN+rVV10 converged them, and any other method is a single point on those. Where 17 saddles from the same search were set against experiments, mostly for small molecules on silicon and metals, r²SCAN+rVV10's energy from the gas was off by 0.38 eV on average (70% of their mean size), and too low in 16. Against seven measured activation energies of eliminations from silanes, halodisilanes and germanes in the gas, r²SCAN+rVV10 with zero-point terms was off by 0.18 eV on average (8%), and missed our mark on the changes between like reactions (0.28 eV off, or about 100% of their mean size). On those molecules ωB97M-V (7%) and CCSD(T) (5%) met our marks. The highest step of one atom's removal didn't predict the measured activation energies of eight whole etches of Si and SiO₂, and missed our mark. Three of those, all by halogens or their atoms, had a stage for which no path to a stable product was found, and the other five were off by 0.8 eV on average (about 80%). RPBE has no dispersion term, so can put a state that dispersion binds, as it does a large adsorbed molecule, far too high. The methods' agreement is therefore also counted without it. A value “on a cluster” is a hybrid's on the slab, corrected to the named method on a cluster that is cut from it, and so isn't independent of that hybrid's."], "members": [{"member": "HCl", "note": "Its own record lists a doubt.", "r²SCAN+rVV10": 1.36, "CCSD(T) on a cluster": 1.56, "HSE06-D3(BJ)": 1.41, "rev-vdW-DF2": 1.34, "RPBE": 1.53, "ωB97M-V": 1.39}, {"member": "HF", "note": "Its own record lists a doubt.", "r²SCAN+rVV10": 1.46, "CCSD(T) on a cluster": 1.63, "HSE06-D3(BJ)": 1.55, "rev-vdW-DF2": 1.45, "RPBE": 1.47, "ωB97M-V": 1.51}, {"member": "H₂O", "note": "Its own record lists a doubt.", "r²SCAN+rVV10": 1.59, "CCSD(T) on a cluster": 1.76, "HSE06-D3(BJ)": 1.66, "rev-vdW-DF2": 1.55, "RPBE": 1.71, "ωB97M-V": 1.65}], "agreement": {"margin": 0.03, "all methods but CCSD(T) on a cluster and RPBE": {"on_each_member's_sign": {"agree": 3, "disagree": 0}, "on_each_pair's_order": {"agree": 3, "disagree": 0}}, "all methods": {"on_each_member's_sign": {"agree": 3, "disagree": 0}, "on_each_pair's_order": {"agree": 2, "disagree": 1}}, "HSE06-D3(BJ) against r²SCAN+rVV10": {"on_each_member's_sign": {"agree": 3, "disagree": 0}, "on_each_pair's_order": {"agree": 3, "disagree": 0}, "mean_difference": 0.07, "mean_absolute_difference_as_percent_of_the_mean_size": 4.8, "mean_absolute_difference_in_changes_between_members_as_percent_of_their_mean_size": 17.4}, "rev-vdW-DF2 against r²SCAN+rVV10": {"on_each_member's_sign": {"agree": 3, "disagree": 0}, "on_each_pair's_order": {"agree": 3, "disagree": 0}, "mean_difference": -0.0233, "mean_absolute_difference_as_percent_of_the_mean_size": 1.6, "mean_absolute_difference_in_changes_between_members_as_percent_of_their_mean_size": 13.0}, "ωB97M-V against r²SCAN+rVV10": {"on_each_member's_sign": {"agree": 3, "disagree": 0}, "on_each_pair's_order": {"agree": 3, "disagree": 0}, "mean_difference": 0.0467, "mean_absolute_difference_as_percent_of_the_mean_size": 3.2, "mean_absolute_difference_in_changes_between_members_as_percent_of_their_mean_size": 13.0}, "CCSD(T) on a cluster against r²SCAN+rVV10": {"on_each_member's_sign": {"agree": 3, "disagree": 0}, "on_each_pair's_order": {"agree": 3, "disagree": 0}, "mean_difference": 0.18, "mean_absolute_difference_as_percent_of_the_mean_size": 12.2, "mean_absolute_difference_in_changes_between_members_as_percent_of_their_mean_size": 13.0}, "RPBE against r²SCAN+rVV10": {"on_each_member's_sign": {"agree": 3, "disagree": 0}, "on_each_pair's_order": {"agree": 2, "disagree": 1}, "mean_difference": 0.1, "mean_absolute_difference_as_percent_of_the_mean_size": 6.8, "mean_absolute_difference_in_changes_between_members_as_percent_of_their_mean_size": 69.6}}}, {"quantity": "the saddle's energy from the gas, in eV", "methods_and_checks": ["Plane-wave PAW DFT on slabs in the DFT code, with no zero-point terms. A learned potential proposed the structures, r²SCAN+rVV10 converged them, and any other method is a single point on those. Where 17 saddles from the same search were set against experiments, mostly for small molecules on silicon and metals, r²SCAN+rVV10's energy from the gas was off by 0.38 eV on average (70% of their mean size), and too low in 16. Against seven measured activation energies of eliminations from silanes, halodisilanes and germanes in the gas, r²SCAN+rVV10 with zero-point terms was off by 0.18 eV on average (8%), and missed our mark on the changes between like reactions (0.28 eV off, or about 100% of their mean size). On those molecules ωB97M-V (7%) and CCSD(T) (5%) met our marks. The highest step of one atom's removal didn't predict the measured activation energies of eight whole etches of Si and SiO₂, and missed our mark. Three of those, all by halogens or their atoms, had a stage for which no path to a stable product was found, and the other five were off by 0.8 eV on average (about 80%). RPBE has no dispersion term, so can put a state that dispersion binds, as it does a large adsorbed molecule, far too high. The methods' agreement is therefore also counted without it. A value “on a cluster” is a hybrid's on the slab, corrected to the named method on a cluster that is cut from it, and so isn't independent of that hybrid's."], "members": [{"member": "HCl", "note": "Its own record lists a doubt.", "r²SCAN+rVV10": 0.84, "CCSD(T) on a cluster": 1.16, "HSE06-D3(BJ)": 0.91, "rev-vdW-DF2": 0.86, "RPBE": 1.43, "ωB97M-V": 0.97}, {"member": "HF", "note": "Its own record lists a doubt.", "r²SCAN+rVV10": 0.7, "CCSD(T) on a cluster": 0.98, "HSE06-D3(BJ)": 0.87, "rev-vdW-DF2": 0.76, "RPBE": 1.14, "ωB97M-V": 0.85}, {"member": "H₂O", "note": "Its own record lists a doubt.", "r²SCAN+rVV10": 0.79, "CCSD(T) on a cluster": 1.04, "HSE06-D3(BJ)": 0.91, "rev-vdW-DF2": 0.8, "RPBE": 1.3, "ωB97M-V": 0.92}], "agreement": {"margin": 0.03, "all methods but CCSD(T) on a cluster and RPBE": {"on_each_member's_sign": {"agree": 3, "disagree": 0}, "on_each_pair's_order": {"agree": 2, "disagree": 0, "too_close_to_tell": 1}}, "all methods": {"on_each_member's_sign": {"agree": 3, "disagree": 0}, "on_each_pair's_order": {"agree": 2, "disagree": 0, "too_close_to_tell": 1}}, "HSE06-D3(BJ) against r²SCAN+rVV10": {"on_each_member's_sign": {"agree": 3, "disagree": 0}, "on_each_pair's_order": {"agree": 2, "disagree": 0, "too_close_to_tell": 1}, "mean_difference": 0.12, "mean_absolute_difference_as_percent_of_the_mean_size": 15.5, "mean_absolute_difference_in_changes_between_members_as_percent_of_their_mean_size": 71.4}, "rev-vdW-DF2 against r²SCAN+rVV10": {"on_each_member's_sign": {"agree": 3, "disagree": 0}, "on_each_pair's_order": {"agree": 3, "disagree": 0}, "mean_difference": 0.03, "mean_absolute_difference_as_percent_of_the_mean_size": 3.9, "mean_absolute_difference_in_changes_between_members_as_percent_of_their_mean_size": 35.7}, "ωB97M-V against r²SCAN+rVV10": {"on_each_member's_sign": {"agree": 3, "disagree": 0}, "on_each_pair's_order": {"agree": 3, "disagree": 0}, "mean_difference": 0.137, "mean_absolute_difference_as_percent_of_the_mean_size": 17.6, "mean_absolute_difference_in_changes_between_members_as_percent_of_their_mean_size": 14.3}, "CCSD(T) on a cluster against r²SCAN+rVV10": {"on_each_member's_sign": {"agree": 3, "disagree": 0}, "on_each_pair's_order": {"agree": 3, "disagree": 0}, "mean_difference": 0.283, "mean_absolute_difference_as_percent_of_the_mean_size": 36.5, "mean_absolute_difference_in_changes_between_members_as_percent_of_their_mean_size": 50.0}, "RPBE against r²SCAN+rVV10": {"on_each_member's_sign": {"agree": 3, "disagree": 0}, "on_each_pair's_order": {"agree": 3, "disagree": 0}, "mean_difference": 0.513, "mean_absolute_difference_as_percent_of_the_mean_size": 66.1, "mean_absolute_difference_in_changes_between_members_as_percent_of_their_mean_size": 107.1}}}, {"quantity": "the adsorption energy, in eV", "methods_and_checks": ["Plane-wave PAW DFT on slabs in the DFT code, with no zero-point terms. A learned potential proposed the structures, r²SCAN+rVV10 converged them, and any other method is a single point on those. Where 17 saddles from the same search were set against experiments, mostly for small molecules on silicon and metals, r²SCAN+rVV10's energy from the gas was off by 0.38 eV on average (70% of their mean size), and too low in 16. Against seven measured activation energies of eliminations from silanes, halodisilanes and germanes in the gas, r²SCAN+rVV10 with zero-point terms was off by 0.18 eV on average (8%), and missed our mark on the changes between like reactions (0.28 eV off, or about 100% of their mean size). On those molecules ωB97M-V (7%) and CCSD(T) (5%) met our marks. The highest step of one atom's removal didn't predict the measured activation energies of eight whole etches of Si and SiO₂, and missed our mark. Three of those, all by halogens or their atoms, had a stage for which no path to a stable product was found, and the other five were off by 0.8 eV on average (about 80%). RPBE has no dispersion term, so can put a state that dispersion binds, as it does a large adsorbed molecule, far too high. The methods' agreement is therefore also counted without it. A value “on a cluster” is a hybrid's on the slab, corrected to the named method on a cluster that is cut from it, and so isn't independent of that hybrid's."], "members": [{"member": "HCl", "note": "Its own record lists a doubt.", "r²SCAN+rVV10": -0.52, "CCSD(T) on a cluster": -0.41, "HSE06-D3(BJ)": -0.5, "rev-vdW-DF2": -0.48, "RPBE": -0.1, "ωB97M-V": -0.42}, {"member": "HF", "note": "Its own record lists a doubt.", "r²SCAN+rVV10": -0.76, "CCSD(T) on a cluster": -0.65, "HSE06-D3(BJ)": -0.68, "rev-vdW-DF2": -0.69}, {"member": "H₂O", "note": "Its own record lists a doubt.", "r²SCAN+rVV10": -0.8, "CCSD(T) on a cluster": -0.73, "HSE06-D3(BJ)": -0.76, "rev-vdW-DF2": -0.75, "RPBE": -0.4, "ωB97M-V": -0.73}]}, {"quantity": "the reaction energy, in eV", "methods_and_checks": ["Plane-wave PAW DFT on slabs in the DFT code, with no zero-point terms. A learned potential proposed the structures, r²SCAN+rVV10 converged them, and any other method is a single point on those. Where 17 saddles from the same search were set against experiments, mostly for small molecules on silicon and metals, r²SCAN+rVV10's energy from the gas was off by 0.38 eV on average (70% of their mean size), and too low in 16. Against seven measured activation energies of eliminations from silanes, halodisilanes and germanes in the gas, r²SCAN+rVV10 with zero-point terms was off by 0.18 eV on average (8%), and missed our mark on the changes between like reactions (0.28 eV off, or about 100% of their mean size). On those molecules ωB97M-V (7%) and CCSD(T) (5%) met our marks. The highest step of one atom's removal didn't predict the measured activation energies of eight whole etches of Si and SiO₂, and missed our mark. Three of those, all by halogens or their atoms, had a stage for which no path to a stable product was found, and the other five were off by 0.8 eV on average (about 80%). RPBE has no dispersion term, so can put a state that dispersion binds, as it does a large adsorbed molecule, far too high. The methods' agreement is therefore also counted without it. A value “on a cluster” is a hybrid's on the slab, corrected to the named method on a cluster that is cut from it, and so isn't independent of that hybrid's."], "members": [{"member": "HCl", "note": "Its own record lists a doubt. It's to the lowest product found. The path's own is -0.03 eV in r²SCAN+rVV10.", "r²SCAN+rVV10": -0.09, "CCSD(T) on a cluster": 0.03, "HSE06-D3(BJ)": -0.15, "rev-vdW-DF2": -0.13, "RPBE": -0.13, "ωB97M-V": -0.05}, {"member": "HF", "note": "Its own record lists a doubt. It's to the lowest product found, which is at another bond or site than the path. The path's own is -0.60 eV in r²SCAN+rVV10.", "CCSD(T) on a cluster": -0.54, "HSE06-D3(BJ)": -0.56, "rev-vdW-DF2": -0.58, "RPBE": -0.44, "ωB97M-V": -0.58}, {"member": "H₂O", "note": "Its own record lists a doubt. It's to the lowest product found, which is at another bond or site than the path. The path's own is -0.41 eV in r²SCAN+rVV10.", "r²SCAN+rVV10": -0.57, "CCSD(T) on a cluster": -0.48, "HSE06-D3(BJ)": -0.58, "rev-vdW-DF2": -0.58, "RPBE": -0.48, "ωB97M-V": -0.51}]}]}